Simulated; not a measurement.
{"formula": "PdSe2", "space_group": "P-3m1", "property": "relaxed structure and formation energy", "method": {"name": "r²SCAN+rVV10", "program": "dft", "known_error": "On layered crystals in our tests, it missed measured formation enthalpies by 0.08 eV per atom and volumes by 1.9% on average. Its competing phases and elements may have used any of our builds. Put on one zero, their energies agreed within 0.13 meV per atom in nine of ten, but about one magnetic run in fifty ended in another state."}, "notes": ["A learned potential took the relaxation's first steps, and DFT finished it. No distortion of lower symmetry was looked for, except any that an order of spins or orbitals brings, so the crystal may be unstable against one.", "The hull is built from a list of measured and predicted phases of these elements, in the same method. Most of those were relaxed by a learned potential and then loosely by DFT, which in a few left the potential's cell as it was.", "In our tests the cohesive energies of 22 transition metals missed by 0.4 eV per atom on average, and a compound carries its elements' errors in proportion.", "The states at the Fermi level are averaged over about 0.1 eV.", "The formation energy is relative to fcc Pd (ferromagnetic in r²SCAN+rVV10, unlike the real metal; the moments lower that metal by about 10 meV per Pd atom) and trigonal Se."], "structure": {"cell": {"a": 3.75, "c": 4.896}, "sites": [["Pd", "1a", 0, 0, 0], ["Se", "2d", "1/3", "2/3", 0.2646]], "relaxed_in": "r²SCAN+rVV10", "before_relaxation": {"source": "a calculated one from the Alexandria database", "space_group": "P-3m1", "cell": {"a": 3.805, "c": 4.905}, "sites": [["Pd", "1a", 0, 0, 0], ["Se", "2d", "1/3", "2/3", 0.2648]]}}, "values": {"formation_energy_eV_per_atom": -0.324, "energy_above_hull_meV_per_atom": 0, "cohesive_energy_eV_per_atom": 3.61, "band_gap_eV": 0.0, "states_at_fermi_level_per_eV_per_atom": 0.39, "unenhanced_sommerfeld_coefficient_mJ_per_K2_per_mol_of_atoms": 0.93, "density_g_per_cm3": 7.36, "volume_Å3_per_atom": 19.88, "magnetic_order": "none", "dimensions_of_bonding": 2, "is_polar": false, "nearest_neighbours_Å": {"Pd–Se": 2.52}, "neighbours": {"Pd": "6 Se at 2.52 Å [PdSe₆ octahedron, angles 84 to 96°]", "Se": "3 Pd at 2.52 Å"}, "shortest_distances_of_other_pairs_Å": {"Pd–Pd": 3.75}, "lowest_mixture_of_other_formulas": [{"formula": "Pd3Se8", "space_group": "R-3", "share_of_atoms": 0.733, "formation_energy_eV_per_atom": -0.245, "structure_is_from": "Alexandria"}, {"formula": "PdSe", "space_group": "P4_2/m", "share_of_atoms": 0.267, "formation_energy_eV_per_atom": -0.378, "structure_is_from": "the Materials Project"}], "energy_above_that_mixture_meV_per_atom": -43}, "measured": ["Measured on PdSe2 (layered pentagonal, Pbca): band gap 0.5 eV (optical transmission and reflection).", "Measured on PdSe2 (distorted pyrite-type orthorhombic, Pbca): band gap 0.4 eV.", "Measured on PdSe2 (distorted pyrite-type orthorhombic, Pbca): density 6.77 g/cm³.", "Measured on PdSe2 (Pbca): volume 21.20 Å³/atom (diffraction)."], "notes_on_the_results": {"notes": ["Through its 6 Se, Pd shares edges with 6 Pd.", "The strongest bonds, judged by their lengths, form layers, and the shortest contact between those is Se–Se at 3.16 Å.", "Another structure of this formula, a measured one (COD 1539273) in space group Pbca, lies 9 meV per atom above the crystal.", "The relaxed crystal is itself among the listed phases, one built by analogy with a form of PtSe₂.", "No lower state came from starting with parallel spins."]}, "run_times": {"relaxation_and_ground_state": ["The learned potential PET-MAD, first guess at the structure, which DFT may not use (3 atoms): 12 s on 4 vCPUs (Intel Xeon).", "r²SCAN+rVV10 single point, 4 runs (3 atoms): from 6 s (700 k-points, light settings) to 10 s (700 k-points, spin-polarised, light settings) on 4 vCPUs (AMD EPYC), summing to 34 s.", "r²SCAN+rVV10 relaxation (3 atoms, 800 k-points, 6 steps): 15 s on 4 vCPUs (AMD EPYC).", "r²SCAN+rVV10 relaxation (3 atoms, 3,888 k-points, 5 steps): 12 s on 16 vCPUs (AMD EPYC).", "r²SCAN+rVV10 single point with band energies (3 atoms, 864 k-points, bands at 394 k-points): 11 s on 4 vCPUs (AMD EPYC).", "Together these used 8.0 vCPU-minutes."]}}